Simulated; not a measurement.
{"formula": "CsAgLaBr5", "space_group": "C2/c", "property": "effective masses", "method": {"name": "r²SCAN+rVV10 without spin–orbit coupling or phonons, as the bare bands' conductivity masses, averaged over each edge's carriers at 300 K", "program": "The DFT code and BoltzTraP2 26.3.1"}, "notes": ["A carrier's mass is the harmonic mean over directions.", "The distance to the next band is the least at one k-point, among the states within 0.1 eV of the edge.", "A density-of-states mass gives the effective density of states at 300 K, and can lie under the conductivity mass where a band isn't parabolic.", "The remaining notes are on the crystal's structure and ground state.", "r²SCAN+rVV10 puts Cu's and Ag's filled d levels too high, so such a compound's gap is typically 1 to 2 eV too narrow, and can close."], "caution": "Some of these results are doubtful; see the notes after them.", "values": {"electron_mass_mₑ": 19, "electron_masses_by_direction_mₑ": {"at 8° from [101]": 14, "along b": 24, "at 17° from [10−1]": 25}, "electron_density_of_states_mass_mₑ": 5.8, "effective_density_of_conduction_states_at_300_K_per_cm3": 3.5e+20, "conduction_bottom_at": "Γ", "distance_to_the_next_conduction_band_eV": 0.0, "hole_mass_mₑ": 2.4, "hole_masses_by_direction_mₑ": {"at 10° from a": 1.5, "at 10° from the normal to the ab plane": 3.1, "along b": 4.0}, "hole_density_of_states_mass_mₑ": 2.1, "effective_density_of_valence_states_at_300_K_per_cm3": 7.6e+19, "valence_top_at": "Γ", "distance_to_the_next_valence_band_eV": 0.1}, "structure": {"cell": {"a": 9.297, "b": 12.946, "c": 10.72, "beta": 108.12}, "sites": [["Cs", "4e", 0, 0.3637, 0.25], ["Ag", "4e", 0, 0.6765, 0.25], ["La", "4a", 0, 0, 0], ["Br", "4e", 0, 0.0905, 0.25], ["Br", "8f", 0.1171, 0.2031, 0.6019], ["Br", "8f", 0.1882, 0.4262, 0.958]], "relaxed_in": "r²SCAN+rVV10", "starting_structure": "a calculated one from the Alexandria database"}, "ground_state": {"method": "r²SCAN+rVV10", "program": "dft", "energy_above_hull_meV_per_atom": 86, "magnetic_order": "none"}, "notes_on_the_results": {"on_the_method": {"known_error": "We have no test on bands as narrow as its electrons', whose masses depend strongly on the functional, and whose real carriers often hop as small polarons, while in our tests the holes' masses of nine semiconductors were 13% off HSE06's."}}, "run_times": {"this_property": ["r²SCAN+rVV10 single point with band energies, 5 runs (16 atoms, 18 k-points): from 17 s (bands at 32 k-points) to 48 s (bands at 320 k-points) on 16 vCPUs (Intel Xeon), summing to 3.0 min.", "BoltzTraP2, band interpolation and Boltzmann transport (16 atoms, 20 bands, 314 irreducible k-points): 9 s on 4 vCPUs (AMD EPYC).", "Together these used 48 vCPU-minutes."]}}